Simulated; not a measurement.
{"formula": "KScF4", "space_group": "C2/m", "property": "elastic stiffness", "method": {"name": "r²SCAN, from the stresses under strains of about 1% with the atoms relaxed, at 0 K", "program": "dft", "known_error": "In our tests of r²SCAN on semiconductors and insulators without moments, the bulk modulus was typically 6% from the measured one (167 crystals), and the shear modulus 4%, mostly too high (57)."}, "notes": ["The constants are the independent ones, in Voigt's notation, with x along a and y in the plane of a and b.", "The first three moduli are a polycrystal's, as Hill's means of Reuss's and Voigt's bounds, and they give the sound speeds and the Debye temperature. The hydrostatic bulk modulus is a single crystal's, in the limit of zero pressure. The minimum conductivity is Cahill's estimate of what vibrations alone would carry in the same solid fully disordered, at high temperature, and isn't the crystal's.", "An elastically stable crystal can still have unstable vibrations.", "The remaining notes are on the crystal's structure and ground state.", "The gap of a halide in r²SCAN is typically 25 to 35% too narrow, by our tests."], "values": {"bulk_modulus_GPa": 38.4, "shear_modulus_GPa": 21.2, "young_modulus_GPa": 53.7, "poisson_ratio": 0.27, "elastically_stable": true, "elastic_constants_GPa": {"C11": 40.5, "C12": 14.5, "C13": 20.0, "C22": 158, "C23": 25.7, "C33": 77.3, "C44": 16.9, "C55": 17.8, "C66": 13.9, "C15": -1.8, "C25": 0.3, "C35": -6.6, "C46": -1.8}, "density_g_per_cm3": 2.65, "hydrostatic_bulk_modulus_GPa": 32.7, "bulk_modulus_bounds_GPa": [32.7, 44.0], "shear_modulus_bounds_GPa": [18.3, 24.1], "universal_anisotropy_index": 1.9, "bulk_over_shear_modulus": 1.81, "young_moduli_along_x_y_z_GPa": [34.9, 147, 63.3], "linear_compressibilities_along_x_y_z_per_TPa": [20.3, 3.33, 6.98], "longitudinal_sound_speed_km_per_s": 5.01, "transverse_sound_speed_km_per_s": 2.83, "mean_sound_speed_km_per_s": 3.15, "debye_temperature_K": 366, "minimum_lattice_thermal_conductivity_W_per_m_K": 0.91}, "structure": {"cell": {"a": 15.524, "b": 4.08, "c": 13.325, "beta": 108.08}, "sites": [["K", "4i", 0.2446, 0, 0.1357], ["K", "4i", 0.3623, 0, 0.6357], ["Sc", "4i", 0.0268, 0, 0.8603], ["Sc", "4i", 0.1215, 0, 0.6144], ["F", "2a", 0, 0, 0], ["F", "2c", 0, 0, 0.5], ["F", "4i", 0.0449, 0, 0.7158], ["F", "4i", 0.1041, 0, 0.2175], ["F", "4i", 0.1606, 0, 0.929], ["F", "4i", 0.1794, 0, 0.504], ["F", "4i", 0.2344, 0, 0.7326], ["F", "4i", 0.3813, 0, 0.3815], ["F", "4i", 0.4715, 0, 0.1441]], "relaxed_in": "r²SCAN", "starting_structure": "a measured one from the Crystallography Open Database"}, "ground_state": {"method": "r²SCAN", "program": "dft", "energy_above_hull_meV_per_atom": 11, "magnetic_order": "none"}, "run_times": {"this_property": ["r²SCAN relaxation in a fixed cell for the elastic constants, 9 runs (24 atoms, 60 k-points): from 11 s (2 steps) to 28 s (5 steps) on 16 vCPUs (AMD EPYC), summing to 3.3 min."]}}